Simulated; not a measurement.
{"formula": "SrFe3O(PO4)3", "space_group": "P2_1/m", "property": "refractive index and optical absorption", "method": {"name": "r²SCAN+U by independent particles, moved to HSE06's gap, without excitons, local fields, phonons or spin–orbit coupling", "program": "dft", "known_error": "We have no test on magnets, and in our tests on 54 other crystals with direct gaps over 1.2 eV, it missed the refractive index measured below the gap by 3% on average."}, "notes": ["In a magnet one shift for all transitions is crude, and those within an ion's own shell, which colour many such crystals, are missing.", "The onsets share the error of HSE06's gap. In our tests on 44 magnetic insulators of 3d metals, HSE06 missed the measured gap, mostly an edge of absorption, by 0.7 eV on average, and was usually too wide.", "Coordinates of k are in the reciprocal axes of the conventional cell.", "The remaining notes are on the crystal's structure and ground state.", "In our tests on oxides, the gap in r²SCAN with a U missed measured ones by 0.5 eV on average, and was about as often too wide as too narrow.", "r²SCAN+U can choose the wrong magnetic order, or give one to a crystal that really has none."], "caution": "The crystal's structure or ground state is in some doubt; see the notes after the results.", "values": {"refractive_index_at_long_wavelengths": 1.81, "electronic_permittivity": 3.28, "refractive_index_at_589_nm": 1.87, "refractive_index_at_589_nm_by_polarisation": {"at 19° from c": 1.84, "at 29° from a": 1.87, "along b": 1.88}, "birefringence_at_long_wavelengths": 0.035, "birefringence_at_589_nm": 0.046, "abbe_number": 19, "onset_of_direct_absorption_at_1_per_μm_eV": 3.64, "onset_above_band_gap_eV": 0.33, "onset_of_direct_absorption_at_10_per_μm_eV": 3.94, "direct_absorption_at_589_nm_per_μm": 0, "efficiency_of_an_ideal_solar_cell_0.5_μm_thick_by_direct_absorption_percent": 0.8}, "structure": {"cell": {"a": 7.594, "b": 6.377, "c": 10.347, "beta": 99.67}, "sites": [["Sr", "2e", 0.3326, 0.25, 0.7983], ["Fe", "2a", 0, 0, 0], ["Fe", "2e", 0.3474, 0.25, 0.1974], ["Fe", "2e", 0.7883, 0.25, 0.44], ["P", "2e", 0.2156, 0.25, 0.4807], ["P", "2e", 0.6857, 0.25, 0.1148], ["P", "2e", 0.7453, 0.25, 0.7626], ["O", "2e", 0.0236, 0.25, 0.4042], ["O", "2e", 0.1228, 0.25, 0.0904], ["O", "2e", 0.3475, 0.25, 0.3861], ["O", "2e", 0.494, 0.25, 0.0395], ["O", "2e", 0.6497, 0.25, 0.2584], ["O", "2e", 0.7973, 0.25, 0.6271], ["O", "2e", 0.9215, 0.25, 0.8662], ["O", "4f", 0.2097, 0.5527, 0.9097], ["O", "4f", 0.2467, 0.0594, 0.5745], ["O", "4f", 0.3686, 0.5613, 0.2119]], "relaxed_in": "r²SCAN+U (U = 2.5 eV on Fe)", "starting_structure": "a measured one from the Crystallography Open Database"}, "ground_state": {"method": "r²SCAN+U", "program": "dft", "energy_above_hull_meV_per_atom": 0, "magnetic_order": "ferrimagnetic", "kind_of_order_is_decided_in_this_method": false}, "notes_on_the_results": {"notes": ["Every transition is moved up by 1.02 eV, which makes the least direct gap 3.43 eV, as in HSE06. The band gap in HSE06 is 3.31 eV, and without a phonon or the flip of a spin nothing is absorbed between the two.", "The transition across r²SCAN+U's least direct gap, at the zone-boundary point k = (0, 0, 0.5), is forbidden or nearly so: its Kane energy 2|p|²/m is under 0.01 eV. The first transition at that point whose mean Kane energy is 1 eV or more lies 1.58 eV higher.", "Some polarisation reaches 1 per μm at 3.58 eV, and at 3.73 eV all of them do, a spread of 0.15 eV. The first polarisation lies at 43° from a and the last at 29° from c, 85° apart.", "Up to 10 eV, the mean ε₂, smoothed, has a peak of 2.5 at 4.9 eV.", "The remaining notes are on the crystal's structure and ground state.", "The magnetic order is undecided, since the lowest states are too close to rank with confidence."]}, "run_times": {"this_property": ["HSE06 single point with band energies (40 atoms, 18 k-points, bands at 6 k-points, spin-polarised): 2.1 min on 16 vCPUs (AMD EPYC).", "r²SCAN+U single point with independent-particle optics, 2 runs (40 atoms, 96 k-points, spin-polarised): 2.1 min (1 k-point for the optics, 95 empty bands) and 76 min (150 empty bands) on 16 vCPUs (AMD EPYC).", "Together these used 21 vCPU-hours."]}}